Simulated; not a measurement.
{"formula": "K4Au2SbP", "space_group": "Amm2", "property": "refractive index and optical absorption", "method": {"name": "r²SCAN+rVV10 by independent particles, moved to HSE06's gap, without excitons, local fields, phonons or spin–orbit coupling", "program": "dft", "known_error": "In our tests on 54 crystals with direct gaps over 1.2 eV, it missed the refractive index measured below the gap by 3% on average, while Abbe numbers were about a quarter too high, and absorption near the edge was often only half the measured."}, "notes": ["If p, d or f levels of Au and Sb form a band edge, spin–orbit coupling mixes them, which can brighten a weak or forbidden transition, though not one that parity forbids, and can shrink the spread between polarisations.", "The onsets share the error of HSE06's gap. In our tests on 150 semiconductors to which it gave 1 to 4 eV, HSE06 missed the measured gap by 0.3 eV on average, and was up to about 1 eV too narrow in ionic ones.", "The remaining notes are on the crystal's structure and ground state.", "Without spin–orbit coupling, a narrow gap in r²SCAN+rVV10 of a compound of Sb, Te, Hg or Tl can be too wide as well as too narrow."], "caution": "Some of these results are doubtful; see the notes after them.", "structure": {"cell": {"a": 6.347, "b": 10.052, "c": 7.595}, "sites": [["K", "4d", 0, 0.1654, 0], ["K", "4e", 0.5, 0.1764, 0.3121], ["Au", "4c", 0.2657, 0, 0.6799], ["Sb", "2a", 0, 0, 0.4089], ["P", "2b", 0.5, 0, 0.9266]], "relaxed_in": "r²SCAN+rVV10", "starting_structure": "a calculated one from the Open Quantum Materials Database"}, "values": {"refractive_index_at_long_wavelengths": 2.66, "electronic_permittivity": 7.05, "refractive_index_at_589_nm": 3.31, "refractive_index_at_589_nm_by_polarisation": {"along a": 3.57, "along b": 2.62, "along c": 3.63}, "birefringence_at_long_wavelengths": 0.566, "birefringence_at_589_nm": 1.01, "abbe_number": null, "onset_of_direct_absorption_at_1_per_μm_eV": 1.94, "onset_above_band_gap_eV": 0.43, "onset_of_direct_absorption_at_10_per_μm_eV": 2.44, "direct_absorption_at_589_nm_per_μm": 1.6, "efficiency_of_an_ideal_solar_cell_0.5_μm_thick_by_direct_absorption_percent": 20.7}, "ground_state": {"method": "r²SCAN+rVV10", "program": "dft", "energy_above_hull_meV_per_atom": 7, "magnetic_order": "none"}, "notes_on_the_results": {"notes": ["Every transition is moved up by 0.34 eV, which makes the least direct gap 1.56 eV, as in HSE06. The band gap in HSE06 is 1.51 eV, and without phonons nothing is absorbed between the two.", "The transition across r²SCAN+rVV10's least direct gap, at Γ, is weak: its Kane energy 2|p|²/m is 0.35 eV, as a mean over polarisations (0.00 along a, 1.0 along b and 0.00 along c). The first transition at that point whose mean Kane energy is 1 eV or more lies 0.62 eV higher.", "Direct absorption that is under 1 per μm, but can still matter in a thick piece, begins at the least direct gap of 1.56 eV.", "Some polarisation reaches 1 per μm at 1.61 eV, and at 2.19 eV all of them do, a spread of 0.58 eV. By axis, it is first reached at 2.19 eV along a, 1.61 eV along b and 2.15 eV along c.", "Up to 9 eV, the mean ε₂, smoothed by 0.1 eV, has a peak of 14 at 3.3 eV.", "Light of 589 nm lies above the direct gap, so the index there is the real part of a complex one, which we haven't tested and which can change fast with the wavelength. The mean index rises by 0.5912 from 656 to 486 nm, for an Abbe number of 3.9, which doesn't count, since the crystal absorbs at or near those wavelengths.", "Sunlight (AM1.5G) offers 28.7 mA/cm² above the band gap of 1.51 eV, of which a film 500 nm thick on a mirror, with no reflection at its front, absorbs 18.7 by direct transitions. With only the radiative loss of a perfect absorber with that gap, a film's efficiency would be 20.7%.", "Spin–orbit coupling, which is left out, narrows the least direct gap by 0.09 eV, and may move the onsets by as much."]}, "run_times": {"this_property": ["HSE06 single point with band energies (8 atoms, 105 k-points, bands at 4 k-points): 23 s on 16 vCPUs (AMD EPYC).", "r²SCAN+rVV10 single point with independent-particle optics (8 atoms, 72 k-points, 36-point k-mesh for the optics, 90 bands, k·p interpolation between the k-points): 44 s on 4 vCPUs (Intel Xeon).", "r²SCAN+rVV10 single point with independent-particle optics (8 atoms, 72 k-points, 1 k-point for the optics, 14 empty bands): 29 s on 4 vCPUs (Intel Xeon).", "Together these used 11 vCPU-minutes."]}}